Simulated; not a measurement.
{"formula": "Al4GeO8", "space_group": "C2/m", "property": "point defect", "of": {"defect": "F on O's site", "site": ["O", "4i", 0.1651, 0, 0.2205]}, "method": {"name": "r²SCAN supercell at one k-point, searched from several starting structures in PBEsol, corrected for its size, and set against HSE06's band edges", "program": "VASP 6.6.1, with our DFT code for the band edges and the permittivity, and pydefect 0.10.1 for the correction"}, "notes": ["The remaining notes are on the crystal's structure and ground state.", "The gap in r²SCAN is typically 20 to 30% too narrow, by our tests."], "caution": "Some of these results are doubtful; see the notes after them.", "values": {"host_band_gap_eV": 5.95, "stable_charges": [1, -1], "transition_levels": [{"charges": "+1/-1", "above_valence_band_eV": 4.99, "below_conduction_band_eV": 0.96}], "formation_energy_with_fermi_level_at_valence_band_top_eV": {"+1": -2.29, "0": 2.84, "-1": 7.69}, "formation_energy_with_fermi_level_in_mid_gap_eV": 0.68, "growth_for_these_energies": {"favours_the_defect": "most", "chemical_potentials_from_elements_at_0_K_eV": {"F": -4.02, "O": -2.78}, "in_equilibrium_with": ["the phases into which the crystal would decompose, in its place", "elemental Ge", "solid Al₂O₃ from the Materials Project", "solid Al₂GeO₅ (structure by analogy)", "solid Al₂GeO₄F₂ from the Materials Project"]}, "capture_of_a_carrier": {"charge_before": -1, "captures": "hole", "zero_phonon_line_eV": 4.85, "relaxation_energy_eV": 1.76, "mean_phonon_energy_meV": 61, "huang_rhys_factor": 29.1, "classical_barrier_to_nonradiative_capture_eV": 1.35, "emission_peak_if_radiative_eV": 3.09, "emission_width_at_300_K_eV": 0.85}}, "structure": {"cell": {"a": 11.731, "b": 2.911, "c": 9.144, "beta": 124.61}, "sites": [["Al", "4i", 0.2396, 0, 0.6357], ["Al", "4i", 0.4622, 0, 0.2856], ["Ge", "2a", 0, 0, 0], ["O", "4i", 0.1072, 0, 0.69], ["O", "4i", 0.1651, 0, 0.2205], ["O", "4i", 0.3557, 0, 0.5403], ["O", "4i", 0.4386, 0, 0.0773]], "relaxed_in": "r²SCAN", "starting_structure": "a calculated one, made by putting other elements into a structure from the Materials Project or the Crystallography Open Database and relaxing it with the learned potential PET-OMat"}, "ground_state": {"method": "r²SCAN", "program": "our DFT code", "energy_above_hull_meV_per_atom": 16, "magnetic_order": "none"}, "notes_on_the_results": {"notes": ["Charges from +1 to −1 were calculated, in a supercell of 104 atoms whose images lie 10.8 Å apart. There, at one mean-value k-point, away from Γ, VASP relaxed twelve defect structures with PBEsol, and then, with r²SCAN, the best at each charge that the defect held. A relaxation stops, often at its first step in the second functional, once it is predicted to gain under 4 meV more in the first or 8 meV in the second, and that gain is counted. One that runs out of steps may have up to 50 meV left. The size correction (after Kumagai and Oba) uses a static permittivity of 7.5 to 9.0 by axis. Of three sites it is on the one that is lowest at a charge of +1, by 0.35 and 0.56 eV in PBEsol. Its other charges were started only there, and on another site its levels may differ. Of the four sites that O has, only three were calculated.", "Aligned by the mean electrostatic potential, HSE06's valence-band top lies 0.92 eV below r²SCAN's, and its conduction-band bottom 0.23 eV above r²SCAN's, whose gap is 4.79 eV with the supercell's settings. Unless it is said below, a deep level stays put while those edges move, so its depth changes by that edge's shift.", "The level (+1/−1) takes more than one electron at once (negative U), and there the charge 0 lies 0.14 eV higher.", "At a charge of +1, it has 2 Al at 1.95 Å and 1 Ge at 2.06 Å, where O had 1 Ge at 1.84 Å and 2 Al at 1.85 Å. At a charge of −1, it has 2 Al at 1.82 Å, where O had 1 Ge at 1.84 Å and 2 Al at 1.85 Å (of which 1 Ge is now 2.37 Å away), and lies 0.4 Å off the site.", "These energies put the crystal 16 meV per atom above its competing phases of other formulas, which is within the functional's error, so it is taken as level with them, which narrows the chemical potentials' range or fixes them.", "At a charge of −1 the defect can capture a hole from the valence-band top, which frees 4.85 eV. The atoms then move, by 3.5 amu^½ Å in mass-weighted distance, and give 1.76 eV to phonons, so the emission peaks at 3.09 eV. Of that relaxation, 0.39 eV is the correction for the cell's size, mostly for the ions' polarisation beyond it. The motion and its forces are only those within the cell. By the forces that set off that motion, the phonons' mean energy is 61 meV, and so the Huang–Rhys factor is 29. That makes the band 0.77 eV wide at half its height in the cold, and 0.85 eV at 300 K. The two states' parabolas cross 1.4 eV up, which is the classical barrier to capture without light. Any error in HSE06's gap passes into these energies. This capture is at the level (0/−1), 4.85 eV above the valence-band top and 1.10 eV below the conduction-band bottom. That isn't among the levels above, since the state at a charge of 0 misses being stable by 0.14 eV where it comes nearest. In that state, with one unpaired electron and 46% of the atoms' spin on one Ge, it has 2 Al at 1.84 Å, where O had 1 Ge at 1.84 Å and 2 Al at 1.85 Å (of which 1 Ge is now 2.27 Å away). Stiff modes rule the phonons' mean energy, so the Huang–Rhys factor is a lower bound. The hole is taken from its band's edge, though by this method it first traps itself in this crystal, by 0.87 eV, which would lower the zero-phonon line by as much. In our tests in GaN, this method's emission peaks were 0.15 to 0.9 eV too low.", "F₂ and O₂ are taken as no richer than at 1000 K and 1 bar, and all else is at 0 K. With the Fermi level less than 2.29 eV above the valence-band top its energy is below zero, so it would form until it had pushed the Fermi level back.", "Only the nearest neighbours are listed, so longer bonds may be left out. HSE06 often makes so wide a gap too narrow, by a few tenths of an eV or, in the widest, by over 2 eV, so levels may lie further from one edge or both than is given, and one just inside the true gap may be missed. The edges' error also passes into the formation energies of charged states, and of those with a shallow or localised carrier."], "on_the_method": {"known_error": "Twenty donors' levels were 0.15 eV from measured ones on average, but the seven deeper than 0.1 eV were 0.4 off and the worst 1.4; formation energies were 0.5 eV off for Schottky and Frenkel pairs, nearly all in halides, and a like calculation of neutral oxygen vacancies was 0.8 eV off."}}, "run_times": {"this_property": ["Our DFT code, r²SCAN single point (13 atoms, 80 k-points): 5 s on 4 vCPUs (Intel Xeon).", "Our DFT code, HSE06 single point with band energies (13 atoms, 48 k-points, bands at 1 k-point): 23 s on 16 vCPUs (Intel Xeon).", "Our DFT code, r²SCAN single point with band energies (13 atoms, 144 k-points, bands at 4 k-points): 9 s on 4 vCPUs (Intel Xeon Platinum 8488C).", "Our DFT code, r²SCAN DFPT Γ-point phonons, permittivity and Born charges with their ground state (13 atoms, 80 k-points, further k-points of its own for the field's response): 13 s on 16 vCPUs (AMD EPYC).", "pydefect, finite-size charge corrections, 12 runs: 2 to 3 s each on 4 vCPUs (AMD EPYC), summing to 27 s.", "Its runs, timed or not, include those on the perfect crystal, and any on an element, but not those behind its hull of competing phases."]}}